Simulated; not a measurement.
{"formula": "SnBrCl", "space_group": "Pnma", "property": "band gap under pressure", "method": {"name": "r²SCAN+rVV10, from cells of slightly less and more volume with the shape and atoms relaxed, at 0 K", "program": "dft", "known_error": "In our tests of r²SCAN on nine mostly stiff crystals without moments, the gap's dE/d ln V was on average 1.0 eV from the measured one and its dE/dP 7 meV per GPa, though a soft crystal's error per GPa can be many times that."}, "notes": ["Its molecules, chains or layers are only weakly bound to one another, so the modulus, and any slope per GPa, is rough.", "The slopes leave out spin–orbit coupling, which can change them.", "The remaining notes are on the crystal's structure and ground state.", "The gap of a halide in r²SCAN+rVV10 is typically 25 to 35% too narrow, by our tests."], "caution": "Some of these results are doubtful; see the notes after them.", "values": {"gap_slope_with_pressure_meV_per_GPa": null, "gap_slope_with_log_volume_eV": null, "least_direct_gap_slope_with_log_volume_eV": 0.62, "hydrostatic_bulk_modulus_GPa": 17.0}, "structure": {"cell": {"a": 8.3, "b": 4.18, "c": 9.817}, "sites": [["Sn", "4c", 0.1406, 0.25, 0.162], ["Br", "4c", -0.0038, 0.25, 0.6736], ["Cl", "4c", 0.3489, 0.25, 0.445]], "relaxed_in": "r²SCAN+rVV10", "starting_structure": "a calculated one from the Materials Cloud three-dimensional crystals database, as copied in the data set Massive Atomic Diversity"}, "ground_state": {"method": "r²SCAN+rVV10", "program": "dft", "energy_above_hull_meV_per_atom": 0, "band_gap_eV": 2.92, "band_gap_with_spin_orbit_eV": 2.86, "magnetic_order": "none"}, "notes_on_the_results": {"notes": ["With 2% less and more volume (steps of 0.02 in ln V), and the shape and atoms relaxed, the pressure changes by +0.36 and −0.31 GPa, which is a bulk modulus of 17.0 GPa. Each 1% of volume changes a by 0.48%, b by 0.13% and c by 0.40%.", "The r²SCAN+rVV10 gap changes by −40 meV when squeezed and by +23 meV when stretched. Those make no single slope, as the top of the valence bands moves to another k-point when stretched. The squeezed side alone gives a dE/d ln V of 2.02 eV and the stretched side 1.17, and neither counts as a result.", "The least direct gap changes by −13 meV when squeezed and by +12 meV when stretched, so its dE/d ln V is 0.62 eV and its dE/dP is −36.7 meV per GPa.", "A slope of under 1 eV in the volume is within the method's error, so even its sign is unsure."]}, "run_times": {"this_property": ["r²SCAN+rVV10 relaxation in a fixed cell, 8 runs (12 atoms, 120 k-points): from 8 s (1 step) to 18 s (5 steps) on 16 vCPUs (AMD EPYC), summing to 99 s.", "r²SCAN+rVV10 single point with band energies, 3 runs (12 atoms, 36 k-points, bands at 41 k-points): 7 to 9 s each on 16 vCPUs (AMD EPYC), summing to 25 s.", "Together these used 33 vCPU-minutes."]}}